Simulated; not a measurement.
{"material": "amorphous Zn₄₆In₃₄Zr₂₀ oxide", "family": "amorphous oxide semiconductors", "design": {"base": "Zn", "second": "In", "second_percent": 34, "third": "Zr", "third_percent": 20, "fourth": null, "fourth_percent": 0}, "nominal_atomic_percent": {"In": 14.35, "O": 57.81, "Zn": 19.41, "Zr": 8.44}, "method": "One cell of this glass, which learned potentials quenched from the melt and DFT then relaxed. One cell's values scatter about the glass's. Springs kept the hot anions from pairing. So fast a quench leaves more disorder than a real glass has, and the composition may really crystallise or unmix. VASP then calculated the cells in r²SCAN+rVV10 at one k-point, without spin. A cell counts as relaxed if no force is over 0.15 eV/Å. A learned potential proposes how the ions follow a strain or a field, and directions in which it slides are pinned. That can leave one cell's modulus a fifth too high. The moduli are Voigt's averages, an upper bound. Neighbours are counted within 1.32 times the cation's usual distance to its three nearest anions, and their means are over the cations. The mean bond length averages each kind of bond's median. The formation energy is from the elements' crystals and molecules, whose runs had their own cutoff and k-meshes, with no correction. The electrons' responses are plain r²SCAN's. The spectrum is of independent electrons on a finer mesh, with the empty bands raised by HSE06's shift. Tauc's line is fitted where α is 30,000 to 200,000 per cm, and no gap is given where it ends well below the cells' lowest transitions. The index is at 633 nm, from ε∞ in a finite field, with that spectrum's dispersion.", "check_against_measurements": {"summary": "Against measurements on dense films and bulk glasses of oxides and oxynitrides, this method's mean error, and its root-mean-square error in a change, were: density 1% low and 5% (45 cases); Young's modulus 18% low and 21% (29 cases); index 1% high and 3% (34 cases); dielectric constant κ 3% low and 37% (76 cases); Tauc gap 13% low and 23% (31 cases, and 1 with no value). Over amorphous materials of all sorts, they were 1% high and 2% for 50 bond lengths, and 1% high and 13% for 53 coordination numbers. No formation energy or thermal conductivity was compared.", "properties": {"density": {"bar": "met", "least_change_taken_as_resolved": "12%"}, "Young's modulus": {"bar": "missed, with an error in a change of 21% (23% among films), against a bar of 11% and 64% for predicting no change", "least_change_taken_as_resolved": "26%"}, "refractive index": {"bar": "missed, with an error in a change of 4.1% among films, against a bar of 3.5% and 19% for predicting no change", "least_change_taken_as_resolved": "7%"}, "dielectric constant κ": {"bar": "missed, with an error in a change of 37% (45% among films), against a bar of 15% and 90% for predicting no change", "least_change_taken_as_resolved": "57%"}, "mean bond length": {"bar": "missed, with an error in a change of 2.7% among films, against a bar of 2% and 22% for predicting no change", "least_change_taken_as_resolved": "4%"}, "mean coordination number": {"bar": "missed, with an error in a change of 13% (15% among films), against a bar of 10% and 69% for predicting no change", "least_change_taken_as_resolved": "17%"}}}, "atoms_in_the_cell": {"In": 14, "O": 56, "Zn": 19, "Zr": 8}, "density_g_per_cm3": 5.96, "youngs_modulus_gpa": 84.385, "mean_coordination": 4.927, "mean_bond_length_angstrom": 2.083, "formation_energy_ev_per_atom": -2.104, "bulk_modulus_gpa": 83.086, "shear_modulus_gpa": 31.706, "failures": [], "structure_from_the_learned_potential": {"cubic_cell_side_angstrom": 10.8, "positions_angstrom": {"In": [[9.55, 0.724, 3.558], [4.156, 3.9, 5.799], [9.516, 3.156, 5.591], [2.989, 7.211, 7.522], [1.288, 2.745, 3.608], [7.009, 9.354, 1.357], [5.665, 5.288, 8.824], [1.44, 8.855, 4.708], [4.704, 8.617, 10.022], [3.964, 1.048, 4.133], [10.632, 7.791, 8.108], [3.866, 3.708, 1.374], [9.149, 8.301, 3.545], [7.084, 5.778, 4.805]], "O": [[6.42, 7.779, 0.011], [0.125, 7.288, 3.681], [0.125, 1.684, 5.049], [5.536, 2.248, 5.291], [5.845, 10.504, 0.14], [2.785, 5.574, 6.082], [4.987, 2.315, 2.481], [5.98, 9.272, 8.394], [4.948, 10.42, 2.935], [0.218, 0.388, 7.647], [2.36, 4.366, 2.734], [4.633, 7.947, 6.36], [2.944, 0.745, 7.696], [3.422, 9.026, 0.795], [8.363, 2.445, 3.898], [1.275, 6.491, 0.73], [10.343, 4.697, 1.38], [0.608, 9.703, 1.562], [2.59, 3.764, 10.433], [0.244, 1.506, 10.343], [1.272, 8.319, 6.715], [0.484, 8.994, 9.75], [8.763, 8.099, 1.436], [7.723, 7.746, 5.002], [3.283, 9.137, 8.508], [8.633, 1.491, 6.796], [5.142, 2.736, 10.5], [2.501, 1.282, 2.552], [2.738, 2.498, 5.159], [3.117, 10.249, 5.31], [4.464, 3.879, 7.882], [5.133, 5.294, 4.6], [7.017, 6.386, 7.608], [7.019, 5.045, 10.465], [10.307, 4.557, 6.974], [6.009, 7.959, 2.715], [4.732, 5.554, 1.33], [10.615, 4.311, 3.922], [5.365, 1.106, 8.039], [4.105, 6.58, 9.315], [1.856, 3.045, 7.935], [3.076, 0.957, 10.585], [8.06, 2.902, 1.297], [1.383, 6.224, 8.595], [10.287, 9.823, 4.645], [2.785, 7.669, 3.599], [7.163, 3.518, 8.367], [7.991, 10.155, 3.1], [9.388, 6.52, 9.153], [7.735, 5.557, 2.849], [7.911, 4.412, 6.037], [8.097, 1.159, 9.766], [6.235, 10.018, 5.914], [10.747, 1.704, 2.168], [8.925, 8.929, 7.371], [9.703, 3.759, 9.581]], "Zn": [[9.881, 2.708, 0.66], [1.5, 1.577, 6.572], [1.719, 8.329, 0.556], [1.38, 4.797, 7.16], [6.625, 0.125, 9.188], [9.652, 1.297, 8.682], [6.525, 2.473, 3.575], [1.62, 10.196, 8.522], [10.275, 5.654, 10.561], [4.582, 0.735, 1.185], [8.931, 4.056, 2.712], [0.824, 3.223, 9.52], [3.956, 6.791, 4.83], [2.519, 5.692, 10.151], [9.628, 10.546, 6.434], [6.744, 2.068, 6.893], [10.04, 8.877, 0.369], [4.104, 8.618, 2.55], [6.29, 9.483, 4.104]], "Zr": [[8.646, 4.912, 8.042], [3.669, 2.246, 8.943], [1.428, 0.625, 0.977], [7.125, 2.9, 10.367], [0.846, 5.7, 2.659], [4.392, 10.162, 6.986], [6.503, 6.254, 1.319], [7.056, 8.337, 6.945]]}}, "structure_relaxed_by_dft": {"cubic_cell_side_angstrom": 10.763, "positions_angstrom": {"In": [[9.528, 0.715, 3.536], [4.144, 3.889, 5.772], [9.492, 3.151, 5.581], [2.996, 7.185, 7.489], [1.29, 2.736, 3.582], [6.991, 9.336, 1.347], [5.629, 5.258, 8.839], [1.432, 8.834, 4.686], [4.679, 8.599, 9.998], [3.959, 1.051, 4.105], [10.602, 7.753, 8.076], [3.855, 3.696, 1.362], [9.112, 8.255, 3.537], [7.049, 5.746, 4.799]], "O": [[6.405, 7.759, 0.003], [0.12, 7.247, 3.737], [0.129, 1.673, 5.02], [5.515, 2.236, 5.264], [5.826, 10.481, 0.131], [2.778, 5.568, 6.05], [4.981, 2.31, 2.462], [5.947, 9.236, 8.367], [4.947, 10.381, 2.923], [0.216, 0.377, 7.617], [2.381, 4.36, 2.739], [4.65, 7.914, 6.324], [2.938, 0.75, 7.634], [3.393, 9.045, 0.799], [8.349, 2.427, 3.901], [1.243, 6.472, 0.745], [10.325, 4.667, 1.393], [0.581, 9.648, 1.594], [2.566, 3.757, 10.396], [0.247, 1.492, 10.3], [1.283, 8.312, 6.694], [0.493, 8.963, 9.723], [8.728, 8.039, 1.431], [7.683, 7.713, 4.993], [3.285, 9.109, 8.467], [8.618, 1.491, 6.787], [5.11, 2.764, 10.451], [2.504, 1.278, 2.515], [2.731, 2.492, 5.128], [3.114, 10.201, 5.261], [4.443, 3.877, 7.849], [5.106, 5.262, 4.542], [6.973, 6.348, 7.59], [7.034, 5.017, 10.431], [10.248, 4.585, 6.95], [5.99, 7.924, 2.702], [4.712, 5.546, 1.274], [10.595, 4.308, 3.935], [5.346, 1.107, 8.006], [4.082, 6.569, 9.295], [1.833, 3.034, 7.899], [3.066, 0.955, 10.525], [8.021, 2.894, 1.317], [1.382, 6.217, 8.561], [10.24, 9.783, 4.633], [2.75, 7.627, 3.552], [7.133, 3.486, 8.355], [7.967, 10.122, 3.079], [9.336, 6.517, 9.139], [7.72, 5.552, 2.849], [7.851, 4.369, 6.032], [8.087, 1.125, 9.764], [6.231, 10.008, 5.903], [10.724, 1.695, 2.148], [8.901, 8.879, 7.355], [9.654, 3.735, 9.563]], "Zn": [[9.85, 2.702, 0.664], [1.482, 1.562, 6.528], [1.706, 8.297, 0.569], [1.366, 4.785, 7.13], [6.621, 0.117, 9.135], [9.634, 1.292, 8.663], [6.519, 2.461, 3.548], [1.618, 10.143, 8.451], [10.192, 5.652, 10.563], [4.556, 0.734, 1.169], [8.914, 4.045, 2.716], [0.82, 3.227, 9.501], [3.942, 6.769, 4.782], [2.494, 5.687, 10.134], [9.582, 10.502, 6.418], [6.73, 2.076, 6.856], [9.991, 8.837, 0.357], [4.089, 8.596, 2.547], [6.276, 9.449, 4.1]], "Zr": [[8.593, 4.899, 8.041], [3.646, 2.241, 8.894], [1.424, 0.593, 0.955], [7.104, 2.864, 10.343], [0.868, 5.695, 2.682], [4.387, 10.138, 6.947], [6.496, 6.237, 1.314], [7.023, 8.294, 6.931]]}}, "run_times": ["melt and quench on the learned potential PET-MAD-S 1.6 (with VASP's single points, to correct its pressure), 6 runs (97 to 100 atoms): 2,631 to 5,432 s each on 16 vCPUs (AMD EPYC, Intel Xeon).", "r²SCAN+rVV10 relaxation in VASP, 6 runs (97 to 100 atoms): 807 to 3,329 s each on 16 vCPUs (AMD EPYC, Intel Xeon).", "r²SCAN response to a field in VASP, 4 runs (97 to 100 atoms): 1,747 to 3,226 s each on 16 vCPUs (AMD EPYC, Intel Xeon).", "r²SCAN+rVV10 force constants in VASP, 4 runs (97 to 100 atoms): 1,683 to 1,923 s each on 16 vCPUs (AMD EPYC, Intel Xeon).", "r²SCAN+rVV10 elastic constants in VASP, 6 runs (97 to 100 atoms): 2,954 to 6,740 s each on 16 vCPUs (AMD EPYC).", "HSE06 levels in VASP, 4 runs (97 to 100 atoms): 231 to 437 s each on 16 vCPUs (AMD EPYC, Intel Xeon).", "r²SCAN optical spectrum in VASP, 4 runs (97 to 100 atoms): 1,353 to 1,986 s each on 16 vCPUs (AMD EPYC, Intel Xeon)."]}